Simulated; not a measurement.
{"formula": "TaV2Fe3", "space_group": "P4/mmm", "property": "magnetocrystalline anisotropy and orbital moments", "method": {"name": "r²SCAN with spin–orbit coupling, in the projected form, by second variation, summed by tetrahedra", "program": "dft", "known_error": "On 20 ferromagnetic metals in our tests, given their measured structures and orders, it had the measured easy direction for 16 and the anisotropy constant within a factor of two for 10, but another order can reverse its sign. r²SCAN has no unique form for spins that can tilt. On 60 random magnets with small cells, in the DFT code but with smearing, older PAW data and coarser k-meshes, the spin–orbit part in its multicollinear form, which we trust less, differed from the projected form's by a median of 21%, and had the other sign for 6. In the projected form, second variation came within 10% of self-consistent runs for 56 of the 58 of those that had both."}, "notes": ["With so heavy an element, second variation can be a third off a self-consistent result.", "The anisotropy is for 0 K, and includes the dipolar energy. We haven't tested the orbital moments against measurements.", "The remaining notes are on the crystal's structure and ground state.", "r²SCAN puts the magnetic metals Cr, Fe and Co too low in energy beside many of their compounds, so one that has been made can seem unstable, most of all where that element is among its competing phases.", "r²SCAN can give a metal moments that are too large, or that the real one lacks, and can choose the wrong order."], "values": {"anisotropy_constant_MJ_per_m3": -0.37, "anisotropy_energy_meV_per_magnetic_atom": -0.037, "easy_plane_at_right_angles_to": "c", "direction_is_clear_of_the_k_point_error": true, "field_that_turns_it_out_of_the_plane_T": 2.2, "spin_magnetisation_T": 0.43, "orbital_moments_μB": {"spins along c": {"Ta": -0.004, "V": -0.018, "Fe1": 0.05, "Fe2": 0.062}, "spins along a": {"Ta": 0.005, "V": -0.027, "Fe1": 0.048, "Fe2": 0.064}}}, "structure": {"cell": {"a": 2.959, "c": 9.042}, "sites": [["Ta", "1a", 0, 0, 0], ["V", "2g", 0, 0, 0.3384], ["Fe", "1d", 0.5, 0.5, 0.5], ["Fe", "2h", 0.5, 0.5, 0.1858]], "relaxed_in": "r²SCAN", "starting_structure": "a calculated one from the Alexandria database"}, "ground_state": {"method": "r²SCAN", "program": "dft", "energy_above_hull_meV_per_atom": 94, "magnetic_order": "ferrimagnetic"}, "notes_on_the_results": {"notes": ["In the calculated order, spins are opposed in all of the Fe2–V pairs at 2.51 Å and in all of the Fe1–V pairs at 2.55 Å. An element's sites are numbered as they come in the structure. The real crystal's pattern can be another.", "Spin–orbit coupling is added to the collinear state by second variation. In r²SCAN the spin moments within atomic spheres are Ta −0.21, V −1.27, Fe1 2.36, Fe2 2.13 μB. The magnetic atoms are taken to be those of V, Fe1 and Fe2.", "The spins lie in the plane at right angles to c. Along c they cost 0.0367 meV per magnetic atom more, so K = −0.371 MJ/m³, to within about 0.140 from the k-points and how they are summed.", "In meV per magnetic atom, the energy along a less that along c is made of −0.0346 from spin–orbit coupling in second variation with smearing, −0.0033 from removing the smearing and +0.0011 from the dipolar fields between the atoms (without a sample's shape). Half the change in each element's spin–orbit energy is Ta −0.0311, V +0.0140, Fe −0.0142. That splits what two elements cause together equally between them, and would add up to the first part if second order were exact.", "Orbital moments are means over a site's atoms, projected on orthogonalised (Löwdin) atomic orbitals, in second variation, and positive where parallel to the atom's spin.", "As a magnet it has no easy axis, and so no magnetic hardness.", "The dipolar part is summed over the spin density of the run without spin–orbit coupling. It leaves out each atom's field on itself, taking an atom to be all the points that lie nearest to it. With touching spheres as the atoms, it would be +0.0017 meV per magnetic atom, in place of +0.0011.", "In its projected form, r²SCAN sees the spin density only along the direction that is being tested, so a tilt of the spins away from that direction has no exchange field.", "The finest k-mesh has 13,122 points. The directions' energies are summed on it by tetrahedra, which have no smearing but converge more slowly with the k-mesh. The density, the spin and orbital moments and the elements' shares have a Gaussian smearing of 0.1 eV. The PAW data and the cutoff, of 561 eV, are the defaults of the DFT code."]}, "run_times": {"this_property": ["r²SCAN single point (6 atoms, 486 k-points, spin-polarised): 31 s on 4 vCPUs (Intel Xeon).", "NumPy and SciPy, dipolar sum over the spin density: 6 s on 4 vCPUs (Intel Xeon).", "r²SCAN single point with force-theorem magnetic anisotropy, continued from the converged state, 2 runs (6 atoms, 486 k-points, spin-polarised): 4.3 min (3,888-point k-mesh for the non-self-consistent bands) and 8.2 min (13,122-point k-mesh for the non-self-consistent bands) on 4 vCPUs (Intel Xeon).", "Together these used 53 vCPU-minutes."]}}